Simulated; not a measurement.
{"formula": "C30H38N6O4", "space_group": "P-1", "property": "electric field gradients and quadrupole couplings", "method": {"name": "r²SCAN+rVV10", "program": "dft", "known_error": "In our tests on 74 crystals, 83 quadrupole couplings of various elements lay typically 10% from the measured ones, and within 25% four times in five, though small ones can be far off."}, "notes": ["The gradients are for atoms at rest. Vzz is the tensor's principal value of largest size. A coupling is the size of eQVzz/h, for the isotope's tabulated quadrupole moment Q (Stone, IAEA, INDC(NDS)-0833, 2021). A site's number counts its element's sites in the structure's order.", "Our tests had no ²H, and no ¹⁴N in a molecule. Where water or a CH₃, NH₃ or NH₄ group turns, a measured coupling is an average, and can be far smaller.", "The remaining notes are on the crystal's structure and ground state.", "In a crystal of molecules, the gap in r²SCAN+rVV10 was typically 35 to 45% narrower than by G₀W₀ in our tests."], "caution": "Some of these results are doubtful; see the notes after them.", "structure": {"cell": {"a": 5.171, "b": 7.615, "c": 18.073, "alpha": 84.64, "beta": 80.13, "gamma": 71.51}, "sites": [["C", "2i", 0.0369, 0.2159, 0.0579], ["C", "2i", 0.0456, 1.0168, 0.346], ["C", "2i", 0.0671, 0.0663, 0.4824], ["C", "2i", 0.1782, 0.1746, 0.1276], ["C", "2i", 0.2312, 0.6247, 0.9332], ["C", "2i", 0.2485, 0.8321, 0.3241], ["C", "2i", 0.2537, 0.2279, 0.3939], ["C", "2i", 0.2784, 0.2721, 0.4636], ["C", "2i", 0.3401, 0.4205, 0.6669], ["C", "2i", 0.3654, 0.5923, 0.2438], ["C", "2i", 0.3663, 0.5801, 0.004], ["C", "2i", 0.3819, 0.0095, 0.8212], ["C", "2i", 0.3985, 0.501, 0.7253], ["C", "2i", 0.4448, 1.0152, 0.1173], ["C", "2i", 0.4812, 0.7484, 0.3581], ["H", "2i", -0.0421, 0.8873, 0.7029], ["H", "2i", 0.0037, 0.9093, 0.9558], ["H", "2i", 0.0383, 0.1419, 0.1756], ["H", "2i", 0.0498, 0.1727, 0.7858], ["H", "2i", 0.1774, 0.2477, 0.0096], ["H", "2i", 0.1601, -0.0029, 0.6381], ["H", "2i", 0.1924, 0.5008, 0.9171], ["H", "2i", 0.1569, 0.4869, 0.6409], ["H", "2i", 0.2202, 0.2986, 0.1417], ["H", "2i", 0.2206, 0.5494, 0.0511], ["H", "2i", 0.268, 0.6331, 0.7468], ["H", "2i", 0.3222, 0.2715, 0.3376], ["H", "2i", 0.3098, 0.5358, 0.1979], ["H", "2i", 0.374, 0.6592, 0.8862], ["H", "2i", 0.4049, 0.8839, 0.113], ["H", "2i", 0.3715, 0.3712, 0.477], ["H", "2i", 0.4069, 0.704, 0.0192], ["H", "2i", 0.4254, -0.0344, 0.9357], ["H", "2i", 0.4736, 0.1849, 0.5974], ["O", "2i", 0.1648, 0.1595, 0.8283], ["O", "2i", 0.433, 0.9009, 0.7712], ["N", "2i", 0.1157, 0.0985, 0.406], ["N", "2i", 0.1623, 0.1719, 0.5182], ["N", "2i", 0.1926, 0.7552, 0.2675]], "relaxed_in": "r²SCAN+rVV10", "starting_structure": "a measured one from the Crystallography Open Database"}, "values": {"sites": {"C1": {"Vzz_1e21_V_per_m2": -0.32, "asymmetry": 0.45}, "C2": {"Vzz_1e21_V_per_m2": 3.33, "asymmetry": 0.43}, "C3": {"Vzz_1e21_V_per_m2": -1.44, "asymmetry": 0.94}, "C4": {"Vzz_1e21_V_per_m2": 0.56, "asymmetry": 0.98}, "C5": {"Vzz_1e21_V_per_m2": -0.38, "asymmetry": 0.19}, "C6": {"Vzz_1e21_V_per_m2": 2.87, "asymmetry": 0.63}, "C7": {"Vzz_1e21_V_per_m2": -2.51, "asymmetry": 0.45}, "C8": {"Vzz_1e21_V_per_m2": -1.67, "asymmetry": 0.45}, "C9": {"Vzz_1e21_V_per_m2": 3.93, "asymmetry": 0.05}, "C10": {"Vzz_1e21_V_per_m2": 2.91, "asymmetry": 0.7}, "C11": {"Vzz_1e21_V_per_m2": -0.32, "asymmetry": 0.22}, "C12": {"Vzz_1e21_V_per_m2": 3.93, "asymmetry": 0.8}, "C13": {"Vzz_1e21_V_per_m2": 2.85, "asymmetry": 0.07}, "C14": {"Vzz_1e21_V_per_m2": 0.54, "asymmetry": 0.44}, "C15": {"Vzz_1e21_V_per_m2": 3.03, "asymmetry": 0.16}, "H1": {"Vzz_1e21_V_per_m2": 2.73, "asymmetry": 0.1, "isotope": "2H", "quadrupole_coupling_size_MHz": 0.188, "highest_NQR_line_MHz": 0.146}, "H2": {"Vzz_1e21_V_per_m2": 2.71, "asymmetry": 0.02, "isotope": "2H", "quadrupole_coupling_size_MHz": 0.188, "highest_NQR_line_MHz": 0.142}, "H3": {"Vzz_1e21_V_per_m2": 2.72, "asymmetry": 0.02, "isotope": "2H", "quadrupole_coupling_size_MHz": 0.188, "highest_NQR_line_MHz": 0.142}, "H4": {"Vzz_1e21_V_per_m2": 1.88, "asymmetry": 0.19, "isotope": "2H", "quadrupole_coupling_size_MHz": 0.13, "highest_NQR_line_MHz": 0.103}, "H5": {"Vzz_1e21_V_per_m2": 2.72, "asymmetry": 0.03, "isotope": "2H", "quadrupole_coupling_size_MHz": 0.188, "highest_NQR_line_MHz": 0.142}, "H6": {"Vzz_1e21_V_per_m2": 2.69, "asymmetry": 0.09, "isotope": "2H", "quadrupole_coupling_size_MHz": 0.186, "highest_NQR_line_MHz": 0.144}, "H7": {"Vzz_1e21_V_per_m2": 2.68, "asymmetry": 0.03, "isotope": "2H", "quadrupole_coupling_size_MHz": 0.185, "highest_NQR_line_MHz": 0.14}, "H8": {"Vzz_1e21_V_per_m2": 2.8, "asymmetry": 0.04, "isotope": "2H", "quadrupole_coupling_size_MHz": 0.193, "highest_NQR_line_MHz": 0.147}, "H9": {"Vzz_1e21_V_per_m2": 2.77, "asymmetry": 0.02, "isotope": "2H", "quadrupole_coupling_size_MHz": 0.192, "highest_NQR_line_MHz": 0.145}, "H10": {"Vzz_1e21_V_per_m2": 2.72, "asymmetry": 0.03, "isotope": "2H", "quadrupole_coupling_size_MHz": 0.188, "highest_NQR_line_MHz": 0.142}, "H11": {"Vzz_1e21_V_per_m2": 2.9, "asymmetry": 0.07, "isotope": "2H", "quadrupole_coupling_size_MHz": 0.2, "highest_NQR_line_MHz": 0.154}, "H12": {"Vzz_1e21_V_per_m2": 2.92, "asymmetry": 0.1, "isotope": "2H", "quadrupole_coupling_size_MHz": 0.202, "highest_NQR_line_MHz": 0.157}, "H13": {"Vzz_1e21_V_per_m2": 2.82, "asymmetry": 0.08, "isotope": "2H", "quadrupole_coupling_size_MHz": 0.195, "highest_NQR_line_MHz": 0.15}, "H14": {"Vzz_1e21_V_per_m2": 2.72, "asymmetry": 0.02, "isotope": "2H", "quadrupole_coupling_size_MHz": 0.188, "highest_NQR_line_MHz": 0.142}, "H15": {"Vzz_1e21_V_per_m2": 2.73, "asymmetry": 0.03, "isotope": "2H", "quadrupole_coupling_size_MHz": 0.189, "highest_NQR_line_MHz": 0.143}, "H16": {"Vzz_1e21_V_per_m2": 2.98, "asymmetry": 0.09, "isotope": "2H", "quadrupole_coupling_size_MHz": 0.206, "highest_NQR_line_MHz": 0.159}, "H17": {"Vzz_1e21_V_per_m2": 2.73, "asymmetry": 0.03, "isotope": "2H", "quadrupole_coupling_size_MHz": 0.189, "highest_NQR_line_MHz": 0.143}, "H18": {"Vzz_1e21_V_per_m2": 2.72, "asymmetry": 0.03, "isotope": "2H", "quadrupole_coupling_size_MHz": 0.188, "highest_NQR_line_MHz": 0.142}, "H19": {"Vzz_1e21_V_per_m2": 2.76, "asymmetry": 0.06, "isotope": "2H", "quadrupole_coupling_size_MHz": 0.191, "highest_NQR_line_MHz": 0.146}, "O1": {"Vzz_1e21_V_per_m2": 12.2, "asymmetry": 0.15, "isotope": "17O", "quadrupole_coupling_size_MHz": 7.55, "highest_NQR_line_MHz": 2.26}, "O2": {"Vzz_1e21_V_per_m2": -14.7, "asymmetry": 0.07, "isotope": "17O", "quadrupole_coupling_size_MHz": 9.09, "highest_NQR_line_MHz": 2.72}, "N1": {"Vzz_1e21_V_per_m2": -5.82, "asymmetry": 0.18, "Vzz_axis": "at 90° to its shortest bond (to C)", "isotope": "14N", "quadrupole_coupling_size_MHz": 2.88, "highest_NQR_line_MHz": 2.29}, "N2": {"Vzz_1e21_V_per_m2": -8.0, "asymmetry": 0.12, "Vzz_axis": "along c", "isotope": "14N", "quadrupole_coupling_size_MHz": 3.96, "highest_NQR_line_MHz": 3.08}, "N3": {"Vzz_1e21_V_per_m2": -7.89, "asymmetry": 0.14, "Vzz_axis": "at 59° to its shortest bond (to C)", "isotope": "14N", "quadrupole_coupling_size_MHz": 3.9, "highest_NQR_line_MHz": 3.06}}}, "ground_state": {"method": "r²SCAN+rVV10", "program": "dft", "energy_above_hull_meV_per_atom": 148, "magnetic_order": "none"}, "notes_on_the_results": {"notes": ["By Löwdin's projections, N1's p orbital along the axis of Vzz holds 1.49 electrons, and the two across it 1.19 each on average; N2's p orbital along the axis of Vzz holds 1.58 electrons, and the two across it 1.18 each on average; N3's p orbital along the axis of Vzz holds 1.55 electrons, and the two across it 1.18 each on average. These counts move charge from anions to cations, so they compare only between sites with like neighbours, and to about 0.03 electron. In our tests such counts followed large changes of a gradient, but not always those of about 10%.", "Where the asymmetry is near 1, Vzz's sign and axis say little.", "The remaining notes are on the crystal's structure and ground state.", "Its volume ends 8% smaller than in the measured structure from which it began. The calculation leaves out thermal and zero-point expansion."]}, "run_times": {"this_property": ["r²SCAN+rVV10 single point with electric field gradients (78 atoms, 70 k-points): 42 s on 16 vCPUs (Intel Xeon).", "r²SCAN+rVV10 single point (78 atoms, 70 k-points): 60 s on 16 vCPUs (Intel Xeon).", "Together these used 27 vCPU-minutes."]}}